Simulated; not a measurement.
{"film": "amorphous In–Ga oxide (In:Ga = 1:2)", "defect": "an oxygen vacancy", "method": "Plane-wave PAW DFT in VASP 6.6.1, with the potentials In_d, Ga_d_GW, Zn, O and H, at 450 eV, in a periodic amorphous cell of about 72 metal atoms, made self-consistent at the one k-point (¼, ¼, ¼). Each run begins with a rough one in PBEsol, which in a charged cell gives a BRMIX warning, as it starts from neutral atoms. Every run is a single point at a structure that r²SCAN relaxed in our DFT code, in a cell that a learned potential had quenched. A defect's structure is a minimum from a search about one site. It needn't be the lowest there, nor its charge the stable one. The cell has one defect for about 100 O, and a uniform background cancels any charge. Its O are matched to the perfect film's by the least movement, which also names any vacant site, and a distance from the defect is from the nearest of that site and its H. r²SCAN and LAK are meta-GGAs, and HSE06 is a screened hybrid. A quadrupole coupling, as NMR sees it, is C_Q = eQV_zz/h, where V_zz is the largest principal value in size of the electric field gradient at the nucleus, with the atoms at rest and no spin. η is that tensor's asymmetry, from 0 to 1, and near 1 the sign of C_Q means little. Q is 2.85783 for ²H, −25.58 for ¹⁷O, 772 for ¹¹⁵In, 107 for ⁷¹Ga and 122 for ⁶⁷Zn, in mb (Pyykkö, Mol. Phys. 116, 1328, 2018), the last good to 8%. The cores are frozen, so their polarisation is left out. The atoms described are any H, any hydroxyl's O, the nearest metal to any H on metal and, where electrons are trapped, the nearby metal or pair of metals whose spheres gain most s electrons in r²SCAN. Beside an H, those must also match the metals that hold the electrons in our DFT code. If that leaves no O or no metal, the most changed one is added, which is that within 4 Å whose 1s level the defect moves most, up or down. In, Ga and Zn count as bonded to O within 2.65, 2.35 and 2.5 Å, and to H within 2.45, 2.2 and 2.25, and H to O within 1.3.", "film's_making": "The film is modelled by 8 cubic, periodic and stoichiometric cells of 180 atoms, with no surface and no hydrogen of their own. A learned potential cooled each from a melt, at 10 K/ps from 1,900 to 700 K, at no pressure. r²SCAN relaxed the cells to zero pressure, though a cube keeps a shear stress of about 1 GPa, and aged them: it put a vacancy (neutral, and +2) or a proton at each O, or a hydride beside each metal atom, relaxed, undid that and relaxed again, and kept any form that was over 0.04 eV lower with no O–O or metal–metal bond. A wider search can still find lower ones. A sputtered or ALD film isn't made so, and its structure may differ.", "known_errors": "Against PySCF's r²SCAN with all electrons in 11 small molecules, the gradients at In, Ga and Zn were on average 10 to 12% too small with the usual potentials, and 2 to 4% with semicore ones, which free the next s and p shells. With either they were about 4% too small at O, and 3% too large at H. In four cells of amorphous InGaZnO₄, semicore potentials raised In's by 10%, Ga's by 9% and Zn's by 4%. No value here is corrected for that. In five defects' cells with the usual potentials, a cutoff of 600 eV or four k-points moved an element's in r²SCAN by under 1% on average. No larger cell was tried, and no second code has repeated a film.", "lab_check": "Against seven measured couplings of Zn, Ga and O in crystalline oxides and hydroxides, r²SCAN's median miss was 20%, which misses our bar of 15%, LAK's 20% and HSE06's 18%. r²SCAN's were 20 to 26% too small at three Ga, 43% at the one Zn, and up to 17% too large at three O. With semicore potentials, which we tried afterwards, its median miss was 18%. We found none at In or H, or in a film.", "series": "Quadrupole couplings: oxygen vacancies in amorphous In–Ga oxide (In:Ga = 1:2)", "cell": {"name": "cell 4, site 100", "atoms_with_no_defect": "In24 Ga48 O108", "side_Å": 13.1, "film's_density_g/cm³": 5.82}, "charge": "+2", "metals_about_the_vacant_site_in_the_perfect_film": "In2Ga", "atoms_within_4_Å_of_the_defect_or_described_below,_by_their_numbers_in_this_cell,_xyz_in_Å": "the vacant site: 0.00 0.00 0.00; In 13: 0.77 -1.21 0.65; O 145: -0.05 0.83 1.48; O 102: 1.79 0.32 -0.51; Ga 38: 1.17 0.61 -2.19; In 4: -1.93 1.41 1.05; O 140: -0.48 -1.97 2.23; O 137: -2.98 -0.35 0.75; O 158: 0.40 -2.99 -0.78; Ga 67: 1.29 2.00 2.04; O 153: 1.83 2.92 0.51; O 149: -2.19 -1.60 -2.24; O 84: 1.31 -0.97 -3.11; O 98: 2.43 -2.24 1.22; O 90: -0.04 1.11 -3.43; Ga 39: 3.06 1.88 -0.33; Ga 28: -3.35 -1.44 -0.77; O 177: -2.30 -3.00 -0.17; Ga 65: -1.30 -3.18 -1.79; O 83: -2.78 1.09 -2.54; O 173: 2.33 2.28 -2.23; O 129: 2.32 0.84 3.09; O 164: -2.72 2.87 -0.20; O 111: -0.50 3.51 -1.84", "about_this_form": ["A wider search in r²SCAN has since found a lower form at this site and charge.", "The film doesn't go back once this defect is undone, so its changes include a lasting rearrangement."], "nuclei": [{"nucleus": "¹⁷O of atom 145", "is": "the most changed O within 4 Å", "neighbours_(and_how_many_O_each_metal_has)": "Ga at 1.86 Å (4 O), In at 2.02 Å (4 O), In at 2.34 Å (5 O)", "from_the_defect_Å": 1.7, "in_the_perfect_film": "Ga at 1.77 Å (4 O), In at 2.01 Å (5 O)", "moved_from_there_Å": 1.57, "in_the_perfect_film_in_r²SCAN": {"C_Q_MHz": -6.23, "η": 0.58}, "C_Q_MHz": {"r²SCAN": 7.22, "LAK": 6.75, "HSE06": 7.44}, "η": {"r²SCAN": 0.23, "LAK": 0.2, "HSE06": 0.24}}, {"nucleus": "¹¹⁵In of atom 13", "is": "the most changed metal within 4 Å", "neighbours": "O at 2.04, 2.15, 2.17, 2.31 and 2.34 Å; nearest metal Ga at 3.39 Å", "from_the_defect_Å": 1.57, "in_the_perfect_film": "O at 2.07, 2.09, 2.10, 2.15 and 2.39 Å; nearest metal Ga at 3.22 Å", "moved_from_there_Å": 0.9, "in_the_perfect_film_in_r²SCAN": {"C_Q_MHz": 132, "η": 0.94}, "C_Q_MHz": {"r²SCAN": 245, "LAK": 241, "HSE06": 257}, "η": {"r²SCAN": 0.11, "LAK": 0.11, "HSE06": 0.13}}], "other_atoms_within_4_Å": {"columns": "the atom (and its neighbours), its distance from the defect in Å, C_Q in MHz in the perfect film in r²SCAN, the same here in r²SCAN, LAK and HSE06, and η here in r²SCAN", "rows": ["O 102 (InGa2, was Ga3) 1.89 5.02 7.13 6.75 7.33 0.25", "Ga 38 (4 O) 2.55 -17.7 41.7 41.8 43.4 0.75", "In 4 (4 O, was 5 O) 2.61 -282 -272 -268 -292 0.62", "O 140 (In2Ga) 3.01 5.33 6.35 5.86 6.63 0.35", "O 137 (InGa2) 3.09 5.91 6.20 5.81 6.43 0.07", "O 158 (In3Ga) 3.12 -1.41 -2.67 -2.58 -2.76 0.78", "Ga 67 (4 O) 3.13 22.5 25.0 25.0 25.8 0.38", "O 153 (InGa2) 3.48 4.89 5.30 4.92 5.54 0.23", "O 149 (InGa2) 3.51 4.48 4.44 4.03 4.73 0.24", "O 84 (InGa2) 3.51 5.31 4.69 4.31 4.95 0.45", "O 98 (In2Ga) 3.53 5.46 5.32 4.86 5.61 0.38", "O 90 (InGa2) 3.60 -3.57 5.48 5.16 5.66 0.50", "Ga 39 (5 O) 3.60 15.2 -11.6 -11.6 -12.0 0.54", "Ga 28 (5 O) 3.73 -13.9 -9.5 -9.5 -9.8 0.64", "O 177 (InGa3, was In2Ga2) 3.79 -2.10 -3.29 -3.05 -3.47 0.86", "Ga 65 (5 O, was 6 O) 3.88 -6.3 10.0 10.2 10.2 0.85", "O 83 (In2Ga) 3.92 4.99 4.10 3.84 4.28 0.30", "O 173 (InGa3, was In2Ga2) 3.95 3.09 -2.48 2.37 2.57 0.99", "O 129 (Ga3) 3.95 5.39 5.47 5.09 5.70 0.52", "O 164 (In2Ga) 3.96 4.30 4.24 4.02 4.42 0.37", "O 111 (In2Ga) 4.00 4.86 4.27 3.86 4.53 0.38"]}, "run_times": ["r²SCAN ground state, with core levels and field gradients, in VASP, 2 runs (179 to 180 atoms): 626 to 738 s each on 16 vCPUs (AMD EPYC).", "LAK ground state, with core levels and field gradients, in VASP (179 atoms): 987 s on 16 vCPUs (Intel Xeon).", "HSE06 ground state, with core levels and field gradients, in VASP (179 atoms): 4,350 s on 16 vCPUs (AMD EPYC)."]}